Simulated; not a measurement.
{"formula": "Ba2SrNpO6", "space_group": "P2_1/c", "property": "altermagnetism and spin splitting", "method": {"name": "r²SCAN+U (U = 1 eV on Np)", "program": "dft", "known_error": "Its classing of a given order agreed with a second analysis for all 137 antiferromagnets in our tests, so it is as sure as the calculated order and structure."}, "notes": ["These values belong to the calculated collinear order, which may well not be the real one, and another order would have others.", "In the calculated order, spins are opposed in all of the Np–Np pairs at 6.23 Å and in none at 6.26 Å. The real crystal's pattern can be another.", "The values leave out spin–orbit coupling.", "The remaining notes are on the crystal's structure and ground state.", "The moments on neptunium are the spins alone, without the orbital moment, which opposes the spin and is usually as large or larger. The real moments on neptunium, and their order, may be quite different, or they may vanish.", "With spin–orbit coupling a gap in r²SCAN+U is usually too narrow, so it needn't be nearer the real one than the gap without.", "r²SCAN+U can choose the wrong magnetic order, or give one to a crystal that really has none."], "caution": "Some of these results are doubtful; see the notes after them.", "structure": {"cell": {"a": 6.236, "b": 6.271, "c": 10.767, "beta": 125.05}, "sites": [["Ba", "4e", 0.2575, 0.0322, 0.7495], ["Sr", "2a", 0, 0, 0], ["Np", "2d", 0.5, 0, 0.5], ["O", "4e", 0.1883, 0.0277, 0.2737], ["O", "4e", 0.2794, 0.6927, 0.0419], ["O", "4e", 0.3606, 0.2356, 0.0503]], "relaxed_in": "r²SCAN+U (U = 1 eV on Np)", "starting_structure": "a calculated one from the Alexandria database"}, "values": {"is_altermagnet": false, "largest_spin_moment_within_a_sphere_μB": 1.06, "best_other_order_less_best_altermagnet_meV_per_magnetic_atom": -0.5}, "ground_state": {"method": "r²SCAN+U", "program": "dft", "energy_above_hull_meV_per_atom": 0, "magnetic_order": "antiferromagnetic", "kind_of_order_is_decided_in_this_method": false}, "notes_on_the_results": {"notes": ["It isn't an altermagnet, since a translation takes one spin's atoms to the other's, which makes the two spins' bands the same at every k-point. Of the orders that were searched, the best altermagnet lies within 0.5 meV per Np of it, which is too close to rank. That compares the best order of each sort on the structure and k-points of the search's rougher runs, and so leaves out what each gains by relaxing.", "The remaining notes are on the crystal's structure and ground state.", "The magnetic order is undecided, since the lowest states are too close to rank with confidence.", "The ground state's band edges weren't searched for again with spin–orbit coupling, so its gap with that may be too wide."]}}